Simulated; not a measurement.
{"formula": "Ba2RhPt3Bi4", "space_group": "P-4m2", "property": "electric field gradients and quadrupole couplings", "method": {"name": "r²SCAN+rVV10", "program": "dft", "known_error": "These runs use's own PAW data, which differ from the ground state's."}, "notes": ["Spin–orbit coupling is left out, which can move the gradients at and beside Pt and Bi. In our tests it moved some heavy elements' by next to nothing, and Bi's in Bi₂Se₃ by over half."], "caution": "Some of these results are doubtful; see the notes after them.", "values": {"sites": {"Ba": {"Vzz_1e21_V_per_m2": -0.55, "asymmetry": 0.5, "isotope": "137Ba", "quadrupole_coupling_size_MHz": 3.16, "highest_NQR_line_MHz": 1.64}, "Rh": {"Vzz_1e21_V_per_m2": 2.13, "asymmetry": 0.0}, "Pt1": {"Vzz_1e21_V_per_m2": 5.62, "asymmetry": 0.0}, "Pt2": {"Vzz_1e21_V_per_m2": null}, "Bi1": {"Vzz_1e21_V_per_m2": -34.2, "asymmetry": 0.0, "Vzz_axis": "along c", "isotope": "209Bi", "quadrupole_coupling_size_MHz": 349, "highest_NQR_line_MHz": 58.2}, "Bi2": {"Vzz_1e21_V_per_m2": -33.6, "asymmetry": 0.0, "Vzz_axis": "along c", "isotope": "209Bi", "quadrupole_coupling_size_MHz": 343, "highest_NQR_line_MHz": 57.2}, "Bi3": {"Vzz_1e21_V_per_m2": -10.6, "asymmetry": 0.34, "Vzz_axis": "at right angles to c", "isotope": "209Bi", "quadrupole_coupling_size_MHz": 108, "highest_NQR_line_MHz": 17.8}}}, "structure": {"cell": {"a": 4.903, "c": 10.718}, "sites": [["Ba", "2g", 0, 0.5, 0.2429], ["Rh", "1a", 0, 0, 0], ["Pt", "1b", 0.5, 0.5, 0], ["Pt", "2g", 0, 0.5, 0.6245], ["Bi", "1c", 0.5, 0.5, 0.5], ["Bi", "1d", 0, 0, 0.5], ["Bi", "2g", 0, 0.5, 0.8823]], "relaxed_in": "r²SCAN+rVV10", "starting_structure": "a calculated one from the Alexandria database"}, "ground_state": {"method": "r²SCAN+rVV10", "program": "dft", "energy_above_hull_meV_per_atom": 22, "magnetic_order": "none"}, "notes_on_the_results": {"notes": ["The gradients are for atoms at rest. Vzz is the tensor's principal value of largest size. A coupling is the size of eQVzz/h, for the isotope's tabulated quadrupole moment Q (Stone, IAEA, INDC(NDS)-0833, 2021, and for Bi arXiv:2503.19488). A site's number counts its element's sites in the structure's order.", "In 10²¹ V/m², Vzz comes out as +0.13 (asymmetry 0.63) at Pt2. That isn't given as a value, since it changes much with the k-points.", "By Löwdin's projections in the DFT code, Bi1's p orbital along the axis of Vzz holds 1.20 electrons, and the two across it 1.02 each on average; Bi2's p orbital along the axis of Vzz holds 1.20 electrons, and the two across it 1.02 each on average; Bi3's p orbital along the axis of Vzz holds 1.11 electrons, and the two across it 1.11 each on average. These counts move charge from anions to cations, so they compare only between sites with like neighbours, and to about 0.03 electron. In our tests an imbalance of under 0.2 electron followed the gradient poorly.", "The gradient at Pt1 is what is left of large parts that cancel.", "At Ba, Rh and Pt1, a coarser mesh of k-points may change the gradient by up to a quarter, or by 0.04 × 10²¹ V/m² where it is small.", "We haven't compared a gradient at Pt1 with measurement, so the known error doesn't cover it."]}, "run_times": {"this_property": ["r²SCAN+rVV10 single point with electric field gradients (10 atoms, 1,568 k-points): 86 s on 4 vCPUs (Intel Xeon).", "r²SCAN+rVV10 single point with electric field gradients on a coarser k-mesh as a check (10 atoms, 726 k-points): 60 s on 4 vCPUs (Intel Xeon).", "r²SCAN+rVV10 single point (10 atoms, 384 k-points): 52 s on 4 vCPUs (AMD EPYC).", "Together these used 13 vCPU-minutes."]}}